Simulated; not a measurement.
{"step": "ScCp3* + H* → ScCp2* + CpH*", "abbreviations": {"CpH": "cyclopentadiene, C5H6", "Cp": "cyclopentadienyl, C5H5"}, "face": "ScSi(010)", "about": "Part of a network of reactions for the thermal atomic layer deposition of ScSi on itself. The slab was cut from the crystal at rev-vdW-DF2's lattice (a = 3.975, b = 9.870, c = 3.658 Å), and is 7.6 Å thick, with its lowest 50% of atoms held and Sc and Si outermost. In rev-vdW-DF2 it had the lowest surface energy of 26 endings of 9 low-index faces that aren't polar, each in its smallest cell, at chemical potentials midway between those of the film's equilibria with its two neighbouring solids. In rev-vdW-DF2's tests of this slab with Cl, CO and an adatom, a finer k-mesh than the energies' moved an energy of adsorption by up to 0.01 eV (0.6%), a wider cell (where the site was the same) by 0.007 eV (0.3%), and more held layers by 0.02 eV (1.1%), where the percentages are of those energies' mean size. Its low work function can bring the program's warning of density in the vacuum, but 7.5 Å more vacuum moved the energies of HN(CH₃)₂, CH₃ and Br by at most 0.001 eV (0.1% of their binding).", "method": "Plane-wave PAW DFT in our DFT code. rev-vdW-DF2 made the structures and vibrations, from starts that learned potentials proposed, and r²SCAN+rVV10, optB88-vdW and RPBE are single points on those structures. optB88-vdW is close kin to rev-vdW-DF2, so their agreement shows little, and RPBE has no dispersion, so it binds large fragments too weakly. A star marks what is adsorbed. Each fragment is alone in its cell on a clean face, where a film that grows is crowded and rough. Energies are electronic, with no zero-point energy unless they say so. The slab is Sc44Si44, with its lowest 44 atoms held, in a cell of 1.60 nm² by 27.5 Å, with a dipole correction. Its k-mesh is 2×2 shifted for structures and 2×2 shifted for energies, which are extrapolated from a Gaussian smearing of 0.2 eV. Each energy had a search for lower electronic states. rev-vdW-DF2's also tested for a magnet, and the other methods have spin only where it found one. Wavenumbers are with the slab held still, so by the reduced mass the stretch of a bond to one of its atoms is too low, by up to about half where that atom is much the lighter. Reactants and products are each at their lowest found, and apart, from runs that aren't among those timed here. For a metal complex that any cycle doses, a whole silane, H2, O2, O3 and N2O, that is only among the forms in which it lands from the gas. Atoms count as bonded within 1.22 times the sum of their covalent radii plus 0.1 Å, and hollows of different stacking aren't told apart.", "search": "The learned potential PET-MAD began 64 scans, and refined the lowest. Another learned potential climbed from 32 copies of the lowest tops. A second search began from a low pose of ScCp3* that DFT had relaxed. DFT tried 4 of the lowest paths, and a lower one may exist. Moves between sites and conformers are taken to be faster than the step. One calculator jumped between all these structures, which is the likely cause of any warning on its trajectory's energy.", "known_errors": ["Against 15 barriers of small molecules on Ru, Rh, Ir and NiAl, derived from measurements (three are those of functionals that match molecular beams, one of them RPBE), the mean absolute error was 0.41 eV (46% of the mean size) in rev-vdW-DF2, 0.50 (55%) in r²SCAN+rVV10, 0.35 (39%) in optB88-vdW and 0.16 (18%) in RPBE. On average rev-vdW-DF2 put the 7 from the gas 0.56 eV (77%) too low, the 5 splittings on the surface 0.29 eV (31%) too low and the 3 recombinations 0.28 eV (22%) too high. In rev-vdW-DF2, 29 differences between them of over 0.2 eV (0.87 on average) were 58% off, and 86% had the right sign. So rev-vdW-DF2 missed our pass mark (0.2 eV and 25%, with differences under 50% off and 85% right in sign). RPBE met it. Trends between faces are barely tested. No measured case had a halogen, a precursor or a large ligand, or was on Mo or a silicide.", "In all 26 whole reactions that were checked against tabulated enthalpies (of metal halides, carbonyls and RuO₄), all four methods put the way from the gaseous precursor to the film too far uphill, by a mean 1.6 to 1.9 eV a molecule (47% to 57% of the mean size). Their spread doesn't show this error, and how it's shared among the steps is unknown.", "A random 162 steps were searched again on PET-MAD alone, about three times as hard and from another seed. In rev-vdW-DF2 its top was over 0.1 eV lower (about 14% of a typical barrier) in 24, and that much higher in 11. Only 10 of the lower ones were converged saddles that lead to the products, and those were at most 0.5 eV lower.", "As a test of the program alone, VASP made r²SCAN+rVV10 single points on the same structures for 1099 steps of smaller fragments without spin. Its barriers differed from our DFT code's by a mean 0.004 eV (0.6% of their mean size), and by at most 0.03."], "outcome": "On the lowest proposed path DFT couldn't converge this step's saddle, so the barrier is only an estimate, which may be too high or too low. The top is no stationary point: DFT relaxed it with its reacting coordinates held where PET-MAD's path was highest, and with springs on any other bond within the adsorbate that was about to part. ", "reaction_energy_eV": {"rev-vdW-DF2": -0.12, "r²SCAN+rVV10": -0.08, "optB88-vdW": -0.02, "RPBE": 0.08, "range": "0.20 eV, of values near zero (0.10 eV without RPBE)", "signs": "differ, but only by RPBE's"}, "in_rev-vdW-DF2": {"apart": {"ScCp3*": "Sc to 2 Sc; C to 1 Sc (×7); H to 1 Sc (×2)", "H*": "H to 2 Sc", "ScCp2*": "Sc to 4 Sc and 1 Si; C to 1 Sc (×4); H to 1 Sc (×4)", "CpH*": "C to 1 Sc (×3); C to 2 Sc"}, "at_the_top": {"bonds_to_the_slab_Å": {"Sc1–Si(s)": [3.17], "Sc1–Sc(s)": [3.34, 3.37], "C2–Sc(s)": [2.55], "H3–Sc(s)": [2.16], "C12–Sc(s)": [2.58], "H13–Sc(s)": [2.18], "C22–Sc(s)": [2.55], "C24–Sc(s)": [2.6], "C28–Sc(s)": [2.78], "C30–Sc(s)": [2.79], "H32–Sc(s)": [2.03, 2.08]}, "own_bonds_Å": {"Sc1–C2": 2.43, "Sc1–C4": 2.47, "C2–C4": 1.44, "Sc1–C6": 2.49, "C4–C6": 1.41, "Sc1–C8": 2.53, "C6–C8": 1.42, "Sc1–C10": 2.49, "C2–C10": 1.44, "C8–C10": 1.4, "Sc1–C12": 2.42, "Sc1–C14": 2.47, "C12–C14": 1.44, "Sc1–C16": 2.51, "C14–C16": 1.41, "Sc1–C18": 2.49, "C16–C18": 1.42, "Sc1–C20": 2.47, "C12–C20": 1.44, "C18–C20": 1.41, "C22–C24": 1.44, "C24–C26": 1.41, "C26–C28": 1.43, "C22–C30": 1.47, "C28–C30": 1.47}, "bader_charge_e": -1.41, "bader_charges_e": {"Sc1": 1.41, "C2": -0.33, "C4": -0.19, "C6": -0.16, "C8": -0.11, "C10": -0.14, "C12": -0.33, "C14": -0.15, "C16": -0.11, "C18": -0.15, "C20": -0.19, "C22": -0.24, "C24": -0.17, "C26": -0.13, "C28": -0.22, "C30": -0.1}, "work_function_eV": {"clean": 2.94, "with_it": 2.84}, "d_band_centre_of_the_bonded_atoms_when_clean_eV": 1.38, "largest_move_of_a_slab_atom_Å": 0.29, "wavenumbers_cm-1": "908i 26 45 60 70 80 84 94 103 105 111 138 172 189 231 239 251 260 270 270 334 343 500 532 569 584 588 595 600 638 673 696 730 736 765 778 779 794 799 806 818 820 823 825 828 875 899 903 915 940 951 956 959 1011 1016 1024 1031 1040 1044 1050 1055 1060 1105 1111 1167 1207 1212 1216 1241 1304 1307 1322 1332 1364 1366 1396 1398 1399 1399 1416 1422 2751 2771 2991 3009 3039 3049 3058 3065 3082 3115 3118 3118 3120 3146 3157"}}, "notes": ["ScCp3* is taken as it lands from the gas, with no full bond from its Sc to the slab. A form with one may be much lower, and may be the one in which it lands on another face.", "Whatever has over nine atoms other than H is in a wider cell than the rest. Each energy is taken against its own cell's clean slab."], "doubts": ["Some of these results are doubtful; see the notes after them."], "notes_on_the_results": {"doubts": ["ScCp3* has a ring that lies on the slab, and holds its Sc by only one carbon, so it's well on the way to splitting."]}, "run_times": ["a search for a fragment's poses with the learned potential PET-MAD (119 atoms): 1,237 s on 16 vCPUs (AMD EPYC).", "a search for a step's saddles with the learned potential PET-MAD, 2 runs (120 atoms): 4,582 to 8,845 s each on 16 vCPUs (AMD EPYC, Intel Xeon).", "rev-vdW-DF2 search for a saddle and its ends in our DFT code, with the learned potential PET-MAD choosing the steps, 2 runs (120 atoms): 12,025 to 12,538 s each on 16 vCPUs (AMD EPYC, Intel Xeon).", "rev-vdW-DF2 relaxation of a slab in our DFT code (88 atoms): 95 s on 16 vCPUs (Intel Xeon).", "rev-vdW-DF2 single point on a slab in our DFT code, with a search for lower electronic states, 3 runs (88 to 120 atoms): 34 to 303 s each on 16 vCPUs (AMD EPYC).", "r²SCAN+rVV10 single point on a slab in our DFT code, with a search for lower electronic states, 2 runs (88 to 120 atoms): 138 to 173 s each on 16 vCPUs (AMD EPYC, Intel Xeon).", "optB88-vdW single point on a slab in our DFT code, with a search for lower electronic states, 2 runs (88 to 120 atoms): 42 to 49 s each on 16 vCPUs (AMD EPYC).", "RPBE single point on a slab in our DFT code, with a search for lower electronic states, 2 runs (88 to 120 atoms): 32 to 48 s each on 16 vCPUs (AMD EPYC, Intel Xeon).", "searches for saddles and their ends with a learned potential, and not DFT (120 atoms): 24 s on one shared H100.", "rev-vdW-DF2 relaxation of a held top in our DFT code, with the learned potential PET-MAD choosing the steps (120 atoms): 181 s on 16 vCPUs (AMD EPYC).", "rev-vdW-DF2 force constants of an adsorbate by finite differences in our DFT code, 6 runs (120 atoms): 688 to 1,474 s each on 16 vCPUs (AMD EPYC, Intel Xeon)."]}